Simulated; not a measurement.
{"subject": "A step of wet etching: the Ga–O bond of [Ga(OH)₃–OSi(OH)₃]⁻, attacked in water by HCl, with 3 further water molecules", "context": "The cluster is a free molecule that stands for one site of a silicate of Ga, with no lattice to hold it. A metal starts with at most four neighbours here, fewer than it has in many solids, and so may react far more easily than its film. Its levels include its uptake of water, which is taken to be fast, so they aren't like for like with a nonmetal's. It can take up only the case's own few waters, which it shares with any second metal, so it may still have too few. The etchant is met in hydrochloric acid and the SC-2 clean. Clusters and etchants are crossed systematically, so this needn't be a workable etch, and one step's rate isn't a film's etch rate.", "cluster_smiles": "O[Si](O)(O)[O:2][Ga-:1]([OH])([OH])[OH]", "etchant_smiles": "[ClH:3]", "numbered_atoms": "1 is the centre, 2 leaves it, and 3 or an atom like it attacks. Protons on N, O, S and halogens are free to move, so the names are of the starting forms.", "total_charge": -1, "method": {"search": "A learned potential (OrbMol-v2), with a correction for the solvent that we fitted to DFT, searched at random for the complexes, intermediates and saddles, with protons passing directly or by way of the other molecules. It kept only paths on which the named etchant breaks the named bond, though a water may bind the centre too, and which leave the cluster's other bonds whole. So an attack by another of the molecules, on another bond or on a capping group may be faster. It also left out structures with a further bridge to a metal, which can be much lower. Most of that search ran on a quicker network that we taught to copy the potential, which then refined the lowest. A second search tried more of the waters on each metal, and other ways of sharing them and their protons, at the minima and saddles of the likelier paths, and a third did so again at those that then seemed to decide the barrier. DFT converged those that seemed clearly lower, and ωB97M-V chose among them. B3LYP-D4 binds each of a metal's ligands about 10 kJ/mol more weakly than ωB97M-V. That, and its liking for H₃O⁺, were then allowed for in choosing those forms, the paths and the side wells. All structures are closed shells, so no path by way of radicals, or of the solid's own electrons and holes, was searched.", "structures_and_vibrations": "B3LYP-D4 in PySCF, in a C-PCM continuum of water with SMD's radii (but at least 2 Å for metals), then converged the lowest candidates, followed each saddle downhill to both its ends by relaxations in short steps, and gave the vibrations, by differences of its forces. Its basis is def2-SVP on H to F, and def2-TZVP on heavier atoms without the main groups' f functions, with diffuse functions on N, chalcogens and halogens. Every structure, vibration and energy here is from DFT or beyond. ", "energies": "Final energies are single points by PySCF, in the def2-TZVPD basis with density fitting, in SMD's continuum of water at 25 °C, with SMD18's radii for Br and I and at least 2 Å for each metal. Elements past Kr have def2's scalar-relativistic core potentials, and there is no other relativity, no spin–orbit coupling and no counterpoise correction. The second continuum is C-PCM, with 1.2 times the van der Waals radii (1.32 Å for H, and at least 2.4 Å for metals) and no surface tensions. The values in a vacuum are on the same structures. There most ions with two or more negative charges don't bind their last electrons, which only the basis holds in. CCSD(T) is a composite estimate of its basis limit in a vacuum, with ωB97M-V's solvation energy added: Hartree–Fock in quadruple zeta, MP2's correlation extrapolated from triple and quadruple zeta (both by PySCF), and Psi4's DLPNO-CCSD(T) less its local MP2 in triple zeta, with its normal cut-offs, but for a tight one on pairs and looser ones on triples. The bases are jun-cc-pV(n+d)Z for H, B to F and Al to Cl, cc-pwCVnZ for the d block, and aug-cc-pwCVnZ less its highest diffuse shell for the heavier p block, with core potentials from Cu on. The d block's outer cores and the heavier p block's d shells are correlated, and other cores are frozen. On 14 small reactions of ours, the local approximation was 0.014 eV (0.6% of their mean size) from canonical CCSD(T) on average, and at most 0.04 eV (3%), and bound every complex a little too weakly.", "charges_and_bond_orders": "Charges, Wiberg's bond orders (both in intrinsic atomic orbitals) and frontier levels are ωB97M-V's in SMD. Atoms are numbered by their lines in that point's own structure, and angles are in degrees.", "free_energies": "A free energy adds to each method's energy the zero-point and thermal terms of a rigid rotor and harmonic oscillator, with Grimme's free-rotor entropy for soft modes, at 1 mol/L. Each state is the lowest arrangement that was found for it, with no symmetry number or entropy of conformers, so values are for one bond. Changes of conformer and of hydrogen bonds, the moves of protons away from an intermediate's centre or within the reactants' and products' complexes, and a metal's uptake of water are all taken to be fast.", "barriers_and_rates": "The barrier is the largest rise in free energy along the path, from the separate reactants, their complex, or any intermediate that is reached before that rise's top. B3LYP-D4, with estimated thermal terms, judges which minima off the path are so reached. But where such a minimum seemed deep enough to raise the barrier, and its way in lay within about 30 kJ/mol of that top, ωB97M-V at 25 °C settles it for all methods. Every method's barrier is along the path that is lowest by ωB97M-V, which needn't be its own lowest. Rates are Eyring's, with no tunnelling or recrossing. The continuum is that of pure water at 25 °C at every temperature, which is a rough stand-in for a hot or concentrated bath, and its own entropy is counted in the energy. Bringing molecules together costs a gas's entropy here, so a barrier from the separate reactants probably grows too fast with temperature, by roughly 15 kJ/mol in 100 K, and these rates give no reliable activation energy."}, "known_errors": "These calculations missed their check against measurements, in every method. On 31 measured rates of molecules in water, ωB97M-V's barriers are 13 kJ/mol (17%) off on average, which is over a hundredfold in rate. It orders 49 of 53 clearly different pairs of molecules' rates rightly, but its differences are about as far off as the measured ones are large. Against 19 etch rates of Si, Ge and their compounds, each taken as one site's barrier, it's 27 kJ/mol (30%) off, and orders only 16 of 21 clear pairs rightly, so it doesn't predict selectivities. Its 22 activation energies are 30 kJ/mol (51%) too low on average. No molecule tested an oxidation, fluoride's attack on Si, or any bond of Si or Ge but Si–O, and nothing tested HfO₂, ZrO₂, a low-k film or any III–V compound but AlN. For metals, ωB97M-V's barriers are 15 kJ/mol (29%) too low on average for eight exchanges on dissolved Al and Ga. Against nine etch rates of metals' oxides they are 44 (54%) too low, and order only 8 of 14 clear pairs rightly. In our own tests, three new searches in place of the one, with an earlier and less thorough way of following them up, moved 102 barriers by 4 kJ/mol (6%) on average, 13 of them by over 10, and by at most 26. Converging and vibrating the structures again in a triple-zeta basis on every atom moved 21 smaller cases' barriers by 1.2 kJ/mol (1.4%) on average, and by at most 4. The forces leave out the grid's response. Adding it, on a finer grid, moved 34 structures' free energies by 0.3 kJ/mol on average (0.4% of a typical barrier), and by at most 3.", "separate_reactants": {"about": "The zero of every level is the cluster alone at 1 mol/L, and the etchant together with its waters at 1 mol/L, each in the continuum. That leaves out the coming together of Cl⁻ and H₃O⁺ from a dilute bath, whose free energy is +22 kJ/mol by ωB97M-V at 1 mol/L, from three waters round each. Its metal has taken up no more water there, so the other levels include any that it then binds.", "cluster": {"centre": "Ga6", "centre's_charge": 1.35, "centre's_neighbours": [{"atoms": "Ga6–O5", "group": "O(Si), which leaves", "length_ang": 1.871, "bond_order": 0.57, "charge": -1.04, "hydrogen_bonds_accepted": 0}, {"atoms": "Ga6–O7", "group": "OH", "length_ang": 1.88, "bond_order": 0.59, "charge": -0.92, "hydrogen_bonds_accepted": 1, "angle_from_the_leaving_atom": 103}, {"atoms": "Ga6–O8", "group": "OH", "length_ang": 1.855, "bond_order": 0.67, "charge": -0.95, "hydrogen_bonds_accepted": 0, "angle_from_the_leaving_atom": 113}, {"atoms": "Ga6–O9", "group": "OH", "length_ang": 1.853, "bond_order": 0.67, "charge": -0.95, "hydrogen_bonds_accepted": 0, "angle_from_the_leaving_atom": 104}], "highest_filled_eV": -10.573, "lowest_empty_eV": 0.499}, "etchant_with_its_waters": {"molecules": "Cl⁻ + H₃O⁺ + 2 H₂O", "highest_filled_eV": -9.665}}, "mechanism": "binding first: the metal takes a new group, beside its waters or in place of one, and the bond breaks afterwards", "lowest_path_found": [{"point": "the reactants' complex", "molecules": "GaSiH₇O₇ + Cl⁻ + 3 H₂O", "free_energy_at_25_C_kJ_per_mol": {"ωB97M-V": -35.7, "PBE0-D3(BJ)": -38.6, "r²SCAN-D4": -36.6, "LC-ωPBE-D3(BJ)": -33.3, "ωB97M-V in C-PCM": -46.6}, "energy_without_thermal_terms_by_ωB97M-V_kJ_per_mol": -100.0, "centre": "Ga6", "centre's_charge": 1.39, "centre's_neighbours": [{"atoms": "Ga6–O5", "group": "O(Si), which leaves", "length_ang": 1.824, "bond_order": 0.65, "charge": -1.02, "hydrogen_bonds_accepted": 0}, {"atoms": "Ga6–O7", "group": "OH", "length_ang": 1.834, "bond_order": 0.71, "charge": -0.93, "hydrogen_bonds_accepted": 0, "angle_from_the_leaving_atom": 108}, {"atoms": "Ga6–O8", "group": "OH₂", "length_ang": 1.943, "bond_order": 0.45, "charge": -0.73, "hydrogen_bonds_accepted": 0, "angle_from_the_leaving_atom": 109}, {"atoms": "Ga6–O9", "group": "OH", "length_ang": 1.853, "bond_order": 0.64, "charge": -0.89, "hydrogen_bonds_accepted": 1, "angle_from_the_leaving_atom": 109}]}, {"point": "saddle 1", "what": "Between the two ends of its descents, Ga6–Cl10 forms.", "unstable_mode_per_cm": "13, which isn't imaginary", "that_mode_mostly_changes": ["Ga6–Cl10"], "free_energy_at_25_C_kJ_per_mol": {"ωB97M-V": -19.1, "PBE0-D3(BJ)": -19.9, "r²SCAN-D4": -19.7, "LC-ωPBE-D3(BJ)": -15.5, "ωB97M-V in C-PCM": -33.6}, "energy_without_thermal_terms_by_ωB97M-V_kJ_per_mol": -85.6, "centre": "Ga6", "centre's_charge": 1.35, "centre's_neighbours": [{"atoms": "Ga6–O5", "group": "O(Si), which leaves", "length_ang": 1.842, "bond_order": 0.61, "charge": -1.03, "hydrogen_bonds_accepted": 0}, {"atoms": "Ga6–O7", "group": "OH", "length_ang": 1.832, "bond_order": 0.72, "charge": -0.93, "hydrogen_bonds_accepted": 0, "angle_from_the_leaving_atom": 113}, {"atoms": "Ga6–O8", "group": "OH₂", "length_ang": 1.952, "bond_order": 0.44, "charge": -0.71, "hydrogen_bonds_accepted": 0, "angle_from_the_leaving_atom": 106}, {"atoms": "Ga6–O9", "group": "OH", "length_ang": 1.849, "bond_order": 0.64, "charge": -0.9, "hydrogen_bonds_accepted": 1, "angle_from_the_leaving_atom": 113}, {"atoms": "Ga6–Cl10", "group": "Cl", "length_ang": 3.595, "bond_order": 0.08, "charge": -0.78, "hydrogen_bonds_accepted": 2, "angle_from_the_leaving_atom": 84}]}, {"point": "intermediate 1", "what": "an intermediate with the bond whole, and a new group other than water on the metal", "molecules": "GaSiH₅O₆Cl⁻ + 4 H₂O", "free_energy_at_25_C_kJ_per_mol": {"ωB97M-V": -47.9, "PBE0-D3(BJ)": -51.0, "r²SCAN-D4": -48.0, "LC-ωPBE-D3(BJ)": -46.1, "ωB97M-V in C-PCM": -63.6}, "energy_without_thermal_terms_by_ωB97M-V_kJ_per_mol": -116.4, "centre": "Ga6", "centre's_charge": 1.21, "centre's_neighbours": [{"atoms": "Ga6–O5", "group": "O(Si), which leaves", "length_ang": 1.837, "bond_order": 0.62, "charge": -1.02, "hydrogen_bonds_accepted": 0}, {"atoms": "Ga6–O8", "group": "OH", "length_ang": 1.855, "bond_order": 0.64, "charge": -0.89, "hydrogen_bonds_accepted": 1, "angle_from_the_leaving_atom": 108}, {"atoms": "Ga6–O9", "group": "OH", "length_ang": 1.871, "bond_order": 0.58, "charge": -0.85, "hydrogen_bonds_accepted": 2, "angle_from_the_leaving_atom": 109}, {"atoms": "Ga6–Cl10", "group": "Cl", "length_ang": 2.233, "bond_order": 0.8, "charge": -0.45, "hydrogen_bonds_accepted": 0, "angle_from_the_leaving_atom": 108}]}, {"point": "saddle 2", "what": "Between the two ends of its descents, Ga6–O5 breaks and H25 moves from O13 to O5.", "unstable_mode_per_cm": "464i", "that_mode_mostly_changes": ["O5–H25", "O13–H25"], "free_energy_at_25_C_kJ_per_mol": {"ωB97M-V": -4.1, "PBE0-D3(BJ)": -6.9, "r²SCAN-D4": -13.6, "LC-ωPBE-D3(BJ)": -0.7, "ωB97M-V in C-PCM": -24.4}, "energy_without_thermal_terms_by_ωB97M-V_kJ_per_mol": -59.4, "centre": "Ga6", "centre's_charge": 1.2, "centre's_neighbours": [{"atoms": "Ga6–O5", "group": "O(Si), which leaves", "length_ang": 2.034, "bond_order": 0.38, "charge": -0.95, "hydrogen_bonds_accepted": 1}, {"atoms": "Ga6–O8", "group": "OH", "length_ang": 1.88, "bond_order": 0.6, "charge": -0.89, "hydrogen_bonds_accepted": 1, "angle_from_the_leaving_atom": 90}, {"atoms": "Ga6–O9", "group": "OH", "length_ang": 1.875, "bond_order": 0.61, "charge": -0.89, "hydrogen_bonds_accepted": 1, "angle_from_the_leaving_atom": 91}, {"atoms": "Ga6–Cl10", "group": "Cl", "length_ang": 2.539, "bond_order": 0.5, "charge": -0.64, "hydrogen_bonds_accepted": 0, "angle_from_the_leaving_atom": 179}, {"atoms": "Ga6–O12", "group": "OH", "length_ang": 1.881, "bond_order": 0.59, "charge": -0.89, "hydrogen_bonds_accepted": 1, "angle_from_the_leaving_atom": 91}], "other_changing_bonds": [{"atoms": "O5–H25", "length_ang": 1.258, "bond_order": 0.36}, {"atoms": "O13–H25", "length_ang": 1.165, "bond_order": 0.47}], "other_imaginary_modes_counted_as_real_per_cm": ["36i", "16i"]}, {"point": "the products' complex", "molecules": "SiH₄O₄ + GaH₃O₃Cl⁻ + 3 H₂O", "free_energy_at_25_C_kJ_per_mol": {"ωB97M-V": -35.0, "PBE0-D3(BJ)": -39.9, "r²SCAN-D4": -37.1, "LC-ωPBE-D3(BJ)": -33.2, "ωB97M-V in C-PCM": -48.1}, "energy_without_thermal_terms_by_ωB97M-V_kJ_per_mol": -101.0, "centre": "Ga6", "centre's_charge": 1.22, "centre's_neighbours": [{"atoms": "Ga6–O5", "group": "OH(Si), which leaves", "length_ang": 5.299, "bond_order": 0, "charge": -0.95, "hydrogen_bonds_accepted": 0}, {"atoms": "Ga6–O8", "group": "OH", "length_ang": 1.867, "bond_order": 0.59, "charge": -0.84, "hydrogen_bonds_accepted": 2}, {"atoms": "Ga6–O9", "group": "OH", "length_ang": 1.865, "bond_order": 0.61, "charge": -0.88, "hydrogen_bonds_accepted": 1}, {"atoms": "Ga6–Cl10", "group": "Cl", "length_ang": 2.232, "bond_order": 0.81, "charge": -0.45, "hydrogen_bonds_accepted": 0}, {"atoms": "Ga6–O12", "group": "OH", "length_ang": 1.855, "bond_order": 0.64, "charge": -0.9, "hydrogen_bonds_accepted": 1}]}], "barrier": {"at_25_C_kJ_per_mol": {"ωB97M-V": 43.8, "PBE0-D3(BJ)": 44.1, "r²SCAN-D4": 34.3, "LC-ωPBE-D3(BJ)": 45.4, "ωB97M-V in C-PCM": 39.3}, "range_over_the_methods_kJ_per_mol": 11.1, "that_range_as_percent_of_ωB97M-V's_barrier": 25, "by_ωB97M-V_it_runs": "from intermediate 1 to saddle 2", "its_parts_by_ωB97M-V_kJ_per_mol": {"energy_in_a_vacuum": 50.5, "the_continuum": 6.4, "zero_point_energy": -13.9, "thermal_enthalpy": -1.9, "minus_T_times_entropy": 2.7}, "the_same_rise_by_the_structures'_B3LYP-D4_kJ_per_mol": 48.4}, "rates": [{"celsius": 25, "barrier_by_ωB97M-V_kJ_per_mol": 43.8, "log10_of_the_rate_per_second_with_1_mol_per_L_of_etchant_with_its_parts_together": {"ωB97M-V": 5.1, "PBE0-D3(BJ)": 5.1, "r²SCAN-D4": 6.8, "LC-ωPBE-D3(BJ)": 4.8, "ωB97M-V in C-PCM": 5.9}}, {"celsius": 80, "barrier_by_ωB97M-V_kJ_per_mol": 44.4, "log10_of_the_rate_per_second_with_1_mol_per_L_of_etchant_with_its_parts_together": {"ωB97M-V": 6.3, "PBE0-D3(BJ)": 6.3, "r²SCAN-D4": 7.7, "LC-ωPBE-D3(BJ)": 6.1, "ωB97M-V in C-PCM": 7.0}}], "another_path": {"mechanism": "binding first: the metal takes a new group, beside its waters or in place of one, and the bond breaks afterwards", "points": ["the reactants' complex", "saddle 1", "intermediate 1", {"point": "saddle 3", "what": "Between the two ends of its descents, H25 moves from O13 to O5.", "unstable_mode_per_cm": "134i", "that_mode_mostly_changes": ["O5–H25", "O13–H25"], "free_energy_at_25_C_kJ_per_mol": {"ωB97M-V": 6.6, "PBE0-D3(BJ)": 4.9, "r²SCAN-D4": -3.2, "LC-ωPBE-D3(BJ)": 11.3, "ωB97M-V in C-PCM": -13.3}, "energy_without_thermal_terms_by_ωB97M-V_kJ_per_mol": -60.1, "centre": "Ga6", "centre's_charge": 1.19, "centre's_neighbours": [{"atoms": "Ga6–O5", "group": "O(Si), which leaves", "length_ang": 2.026, "bond_order": 0.39, "charge": -0.98, "hydrogen_bonds_accepted": 1}, {"atoms": "Ga6–O8", "group": "OH", "length_ang": 1.897, "bond_order": 0.58, "charge": -0.89, "hydrogen_bonds_accepted": 1, "angle_from_the_leaving_atom": 88}, {"atoms": "Ga6–O9", "group": "OH", "length_ang": 1.875, "bond_order": 0.62, "charge": -0.89, "hydrogen_bonds_accepted": 1, "angle_from_the_leaving_atom": 90}, {"atoms": "Ga6–Cl10", "group": "Cl", "length_ang": 2.485, "bond_order": 0.54, "charge": -0.61, "hydrogen_bonds_accepted": 0, "angle_from_the_leaving_atom": 179}, {"atoms": "Ga6–O12", "group": "OH", "length_ang": 1.898, "bond_order": 0.55, "charge": -0.85, "hydrogen_bonds_accepted": 2, "angle_from_the_leaving_atom": 90}], "other_changing_bonds": [{"atoms": "O5–H25", "length_ang": 1.361, "bond_order": 0.28}, {"atoms": "O13–H25", "length_ang": 1.099, "bond_order": 0.54}]}, {"point": "intermediate 2", "what": "an intermediate with the bond whole, and a new group other than water on the metal", "molecules": "GaSiH₇O₇Cl⁻ + 3 H₂O", "free_energy_at_25_C_kJ_per_mol": {"ωB97M-V": -19.4, "PBE0-D3(BJ)": -16.3, "r²SCAN-D4": -20.8, "LC-ωPBE-D3(BJ)": -12.7, "ωB97M-V in C-PCM": -40.3}, "energy_without_thermal_terms_by_ωB97M-V_kJ_per_mol": -87.0, "centre": "Ga6", "centre's_charge": 1.18, "centre's_neighbours": [{"atoms": "Ga6–O5", "group": "OH(Si), which leaves", "length_ang": 2.252, "bond_order": 0.24, "charge": -0.86, "hydrogen_bonds_accepted": 0}, {"atoms": "Ga6–O8", "group": "OH", "length_ang": 1.868, "bond_order": 0.63, "charge": -0.91, "hydrogen_bonds_accepted": 1, "angle_from_the_leaving_atom": 82}, {"atoms": "Ga6–O9", "group": "OH", "length_ang": 1.872, "bond_order": 0.61, "charge": -0.88, "hydrogen_bonds_accepted": 1, "angle_from_the_leaving_atom": 83}, {"atoms": "Ga6–Cl10", "group": "Cl", "length_ang": 2.366, "bond_order": 0.65, "charge": -0.55, "hydrogen_bonds_accepted": 0, "angle_from_the_leaving_atom": 180}, {"atoms": "Ga6–O12", "group": "OH", "length_ang": 1.885, "bond_order": 0.57, "charge": -0.84, "hydrogen_bonds_accepted": 2, "angle_from_the_leaving_atom": 85}]}, {"point": "saddle 4", "what": "Between the two ends of its descents, Ga6–O5 breaks.", "unstable_mode_per_cm": "49i", "that_mode_mostly_changes": ["O5–Ga6"], "free_energy_at_25_C_kJ_per_mol": {"ωB97M-V": -18.1, "PBE0-D3(BJ)": -16.6, "r²SCAN-D4": -17.9, "LC-ωPBE-D3(BJ)": -13.4, "ωB97M-V in C-PCM": -34.9}, "energy_without_thermal_terms_by_ωB97M-V_kJ_per_mol": -82.4, "centre": "Ga6", "centre's_charge": 1.19, "centre's_neighbours": [{"atoms": "Ga6–O5", "group": "OH(Si), which leaves", "length_ang": 2.945, "bond_order": 0.07, "charge": -0.91, "hydrogen_bonds_accepted": 0}, {"atoms": "Ga6–O8", "group": "OH", "length_ang": 1.856, "bond_order": 0.64, "charge": -0.9, "hydrogen_bonds_accepted": 1, "angle_from_the_leaving_atom": 71}, {"atoms": "Ga6–O9", "group": "OH", "length_ang": 1.859, "bond_order": 0.63, "charge": -0.88, "hydrogen_bonds_accepted": 1, "angle_from_the_leaving_atom": 72}, {"atoms": "Ga6–Cl10", "group": "Cl", "length_ang": 2.27, "bond_order": 0.76, "charge": -0.48, "hydrogen_bonds_accepted": 0, "angle_from_the_leaving_atom": 175}, {"atoms": "Ga6–O12", "group": "OH", "length_ang": 1.875, "bond_order": 0.58, "charge": -0.84, "hydrogen_bonds_accepted": 2, "angle_from_the_leaving_atom": 81}]}, "the products' complex"], "barrier_at_25_C_kJ_per_mol": {"ωB97M-V": 54.5, "PBE0-D3(BJ)": 55.9, "r²SCAN-D4": 44.7, "LC-ωPBE-D3(BJ)": 57.4, "ωB97M-V in C-PCM": 50.3}}, "net_reaction": {"about": "That bond's reaction with the neutral reagent, between separate molecules in the continuum with no explicit water, each at 1 mol/L but for water, which is pure. Against eight measured equilibria, ωB97M-V's net reactions are 28 kJ/mol (109%) too favourable for the four in which HF replaces a borate's OH, and 6 (47%) off on average for the rest.", "smiles": "Cl + O[Si](O)(O)[O][Ga-]([OH])([OH])[OH] >> O[Si](O)(O)O + [OH][Ga-]([OH])([OH])[Cl]", "free_energy_at_25_C_kJ_per_mol": {"ωB97M-V": -58.6, "PBE0-D3(BJ)": -61.1, "r²SCAN-D4": -56.6, "LC-ωPBE-D3(BJ)": -56.7, "CCSD(T)": -57.4, "ωB97M-V in C-PCM": -56.0}, "energy_without_thermal_terms_by_ωB97M-V_kJ_per_mol": -48.5}, "other_saddles_or_held_points": {"about": "These are the structures' own B3LYP-D4 energies, with no thermal terms, above the reactants' complex. None is on the paths above.", "list": [{"between": ["the reactants' complex", "intermediate 2"], "is_a_saddle": true, "energy_kJ_per_mol": 50.4, "changing_bonds_ang": ["O–H 1.43", "Ga–Cl 3.22", "O–H 1.06"]}]}, "starts_in_the_search": 10868, "doubts": ["Some of these results are doubtful; see the notes after them."], "series": ["[M(OH)₃–OSi(OH)₃]⁻, in which what changes is the element M", "[Ga(OH)₃–OSi(OH)₃]⁻ with each etchant"], "structures_ang": {"the separate cluster": ["O -0.783 2.256 2.008", "Si 0.260 1.248 1.227", "O 1.456 1.156 2.360", "O 0.829 1.956 -0.146", "O -0.393 -0.178 0.868", "Ga -0.419 -1.133 -0.741", "O 0.209 0.119 -1.994", "O 0.760 -2.565 -0.740", "O -2.202 -1.585 -0.971", "H -1.606 2.482 1.551", "H 2.235 0.626 2.135", "H 0.693 1.386 -0.953", "H 0.920 -0.241 -2.544", "H 0.363 -3.350 -0.335", "H -2.322 -2.179 -1.726"], "the reactants' complex": ["O 2.209 -1.093 0.593", "Si 0.819 -1.890 0.941", "O 1.136 -3.078 2.043", "O 0.343 -2.768 -0.360", "O -0.316 -0.904 1.509", "Ga -1.168 0.696 1.313", "O -2.826 0.567 2.087", "O -1.452 1.043 -0.577", "O -0.031 2.050 1.867", "Cl 0.585 -1.438 -3.149", "O 2.177 1.602 0.469", "O 0.759 1.447 -1.877", "O -2.297 -0.992 -2.000", "H 2.218 -0.102 0.578", "H 1.328 -2.795 2.948", "H 0.444 -2.354 -1.250", "H -3.301 1.411 2.064", "H -1.863 0.278 -1.091", "H -0.425 2.930 1.770", "H -0.595 1.265 -1.081", "H 1.410 1.885 1.046", "H 2.947 2.122 0.741", "H 1.415 1.497 -1.143", "H 0.854 0.550 -2.274", "H -2.922 -0.748 -2.701", "H -1.447 -1.183 -2.466"], "saddle 1": ["O 1.840 1.379 -2.455", "Si 1.532 0.651 -1.012", "O 1.139 -0.913 -1.379", "O 2.879 0.641 -0.078", "O 0.318 1.455 -0.332", "Ga -0.651 1.318 1.229", "O -1.134 2.941 1.929", "O -2.392 0.585 0.737", "O -0.027 -0.021 2.341", "Cl 2.570 1.688 2.781", "O 0.229 -2.189 0.839", "O -2.228 -1.722 -0.300", "O -1.186 -1.316 -2.815", "H 2.538 1.009 -3.015", "H 0.902 -1.482 -0.601", "H 2.809 1.010 0.842", "H -0.359 3.501 2.084", "H -2.936 1.163 0.177", "H 0.840 0.296 2.677", "H -2.362 -0.355 0.288", "H 0.621 -2.948 1.296", "H 0.186 -1.435 1.501", "H -1.404 -2.057 0.127", "H -1.967 -1.589 -1.245", "H -0.304 -1.137 -2.408", "H -1.455 -0.472 -3.208"], "intermediate 1": ["O 0.088 -2.051 0.126", "Si 0.734 -1.497 1.541", "O 0.628 -2.640 2.726", "O 2.348 -1.354 1.336", "O -0.008 -0.144 2.001", "Ga -0.467 1.501 1.322", "O 1.106 -0.789 -2.188", "O 1.067 2.271 0.620", "O -1.791 1.285 0.019", "Cl -1.291 2.740 2.987", "O -2.455 -1.303 -0.284", "O 2.843 0.561 -0.496", "O -0.742 1.249 -2.480", "H -0.872 -1.840 -0.037", "H -0.255 -2.855 3.061", "H 2.631 -0.660 0.679", "H 0.758 -1.304 -1.427", "H 0.877 3.076 0.115", "H -2.525 1.911 0.114", "H -2.294 -0.325 -0.192", "H -2.721 -1.431 -1.207", "H 0.429 -0.087 -2.337", "H 2.314 0.127 -1.207", "H 2.225 1.245 -0.126", "H -1.162 1.293 -1.581", "H -1.465 1.021 -3.083"], "saddle 2": ["O 0.229 3.312 0.445", "Si 0.398 2.300 -0.822", "O -0.801 2.513 -1.928", "O 1.708 2.667 -1.744", "O 0.461 0.769 -0.266", "Ga -0.087 -0.004 1.533", "O -2.174 -1.429 -1.488", "O -1.821 -0.315 0.878", "O 1.265 -1.301 1.437", "Cl -0.821 -0.970 3.764", "O 1.811 -2.733 -0.700", "O 0.325 1.620 2.390", "O 0.356 -0.961 -1.958", "H 0.231 2.814 1.322", "H -1.714 2.390 -1.629", "H 2.582 2.592 -1.334", "H -2.095 -1.045 -0.561", "H -0.611 -1.244 -1.889", "H 1.233 -1.830 2.248", "H -2.419 -2.358 -1.365", "H 1.400 -3.606 -0.612", "H -2.344 -0.724 1.584", "H 1.615 -2.254 0.163", "H -0.067 1.643 3.275", "H 0.437 -0.123 -1.154", "H 0.904 -1.723 -1.587"], "the products' complex": ["O 1.647 1.221 0.297", "Si 0.972 1.859 -1.048", "O -0.646 1.994 -0.875", "O 1.604 3.361 -1.260", "O 1.400 0.980 -2.357", "Ga -1.107 -0.336 2.122", "O -1.890 -1.671 -1.476", "O -1.956 0.146 0.531", "O 0.139 1.017 2.426", "Cl -2.562 -0.445 3.812", "O 1.940 -1.600 0.324", "O -0.320 -1.986 1.805", "O 0.779 -1.617 -2.176", "H 1.099 1.198 1.144", "H -1.144 1.299 -0.358", "H 1.436 3.819 -2.097", "H -1.947 -1.011 -0.736", "H -0.187 -1.658 -1.969", "H 0.664 0.860 3.225", "H -2.454 -1.311 -2.177", "H 1.985 -0.621 0.311", "H -2.863 0.458 0.671", "H 1.146 -1.786 0.889", "H -0.103 -2.449 2.628", "H 1.148 0.013 -2.358", "H 1.219 -1.737 -1.298"], "saddle 3": ["O -0.908 2.907 -0.336", "Si -0.321 1.756 -1.345", "O -1.037 2.026 -2.806", "O 1.290 1.931 -1.605", "O -0.674 0.299 -0.731", "Ga -1.069 -0.311 1.160", "O 2.654 1.051 0.551", "O -2.036 -1.767 0.423", "O -1.882 1.337 1.532", "Cl -1.545 -1.114 3.463", "O 1.645 -2.438 -0.337", "O 0.781 -0.619 1.449", "O -0.572 -1.955 -1.629", "H -1.329 2.495 0.472", "H -0.639 1.609 -3.585", "H 1.863 1.644 -0.845", "H 1.960 0.452 0.950", "H -1.229 -2.172 -0.869", "H -2.042 1.439 2.481", "H 2.781 1.761 1.198", "H 2.446 -2.088 -0.757", "H -2.221 -2.426 1.108", "H 1.397 -1.767 0.362", "H 0.917 -0.920 2.360", "H -0.556 -0.879 -1.403", "H 0.326 -2.252 -1.263"], "intermediate 2": ["O -0.722 2.778 -0.415", "Si -0.203 1.653 -1.469", "O -0.825 1.849 -2.972", "O 1.402 1.706 -1.732", "O -0.675 0.217 -0.799", "Ga -1.104 -0.378 1.331", "O 2.625 1.123 0.573", "O -2.061 -1.745 0.489", "O -1.832 1.343 1.436", "Cl -1.566 -1.015 3.562", "O 1.843 -2.349 -0.281", "O 0.765 -0.577 1.466", "O -0.539 -2.259 -1.692", "H -1.184 2.370 0.384", "H -1.787 1.917 -3.061", "H 1.952 1.530 -0.919", "H 1.927 0.526 0.964", "H -1.157 -2.334 -0.922", "H -1.951 1.613 2.358", "H 2.656 1.897 1.155", "H 1.480 -1.692 0.372", "H -2.377 -2.380 1.148", "H 2.554 -1.876 -0.739", "H 0.993 -0.861 2.365", "H -0.565 -0.639 -1.310", "H 0.350 -2.419 -1.294"], "saddle 4": ["O -0.634 2.064 -3.204", "Si -0.186 1.616 -1.686", "O 1.438 1.529 -1.816", "O -0.674 2.710 -0.574", "O -0.890 0.229 -1.199", "Ga -1.093 -0.413 1.669", "O 2.486 1.328 0.646", "O -2.014 -1.701 0.699", "O -1.708 1.324 1.423", "Cl -1.459 -0.886 3.858", "O 1.902 -2.112 -0.448", "O 0.766 -0.556 1.470", "O -0.620 -2.419 -1.539", "H -1.582 2.106 -3.397", "H 1.915 1.471 -0.944", "H -1.075 2.277 0.237", "H 1.827 0.677 1.013", "H -1.153 -2.323 -0.709", "H -1.787 1.787 2.271", "H 2.327 2.152 1.131", "H 2.289 -2.874 0.007", "H -2.349 -2.395 1.286", "H 1.502 -1.557 0.273", "H 1.153 -0.894 2.292", "H -0.690 -0.676 -1.543", "H 0.310 -2.462 -1.217"]}, "notes_on_the_results": {"doubts": ["For saddle 1: the surface is so flat that the vibrations don't confirm it as a saddle."]}, "run_times": ["search by a learned potential (OrbMol-v2) plus a model of solvation (26 atoms): 936 s on 32 vCPUs (AMD EPYC).", "convergence of saddles, with the descents to their ends, by B3LYP-D4 in C-PCM water, in PySCF, 5 runs (26 atoms): 517 to 1,024 s each on 16 vCPUs (AMD EPYC).", "relaxation of the lowest candidates by B3LYP-D4 in C-PCM water, in PySCF, 4 runs (26 atoms): 425 to 553 s each on 16 vCPUs (AMD EPYC).", "search by a learned potential (OrbMol-v2) plus a model of solvation, 6 runs (11 to 26 atoms): 123 to 1,369 s each on 16 vCPUs (AMD EPYC, Intel Xeon).", "vibrations by B3LYP-D4 in C-PCM water, in PySCF, 8 runs (26 atoms): 534 to 726 s each on 32 vCPUs (AMD EPYC, Intel Xeon).", "def2-TZVPD single points in PySCF, in four functionals in SMD water, and in ωB97M-V also in C-PCM and a vacuum, 9 runs (26 atoms): 491 to 844 s each on 8 vCPUs (AMD EPYC, Intel Xeon).", "relaxation of the lowest candidates by B3LYP-D4 in C-PCM water, in PySCF (15 atoms): 169 s on 8 vCPUs (AMD EPYC).", "vibrations by B3LYP-D4 in C-PCM water, in PySCF (15 atoms): 215 s on 16 vCPUs (AMD EPYC).", "relaxation of the lowest candidates by B3LYP-D4 in C-PCM water, in PySCF, 4 runs (2 to 11 atoms): 16 to 324 s each on 4 vCPUs (AMD EPYC).", "vibrations by B3LYP-D4 in C-PCM water, in PySCF, 4 runs (2 to 11 atoms): 7 to 170 s each on 4 vCPUs (AMD EPYC).", "search by a learned potential (OrbMol-v2) plus a model of solvation, 3 runs (2 to 9 atoms): 9 to 208 s each on 4 vCPUs (AMD EPYC, Intel Xeon).", "def2-TZVPD single points in PySCF, in four functionals in SMD water, and in ωB97M-V also in C-PCM and a vacuum, 5 runs (2 to 15 atoms): 9 to 310 s each on 4 vCPUs (AMD EPYC, Intel Xeon)."]}